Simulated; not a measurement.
{"formula": "Na2Ca3Si3O10", "space_group": "C2/c", "property": "band gap under pressure", "method": {"name": "r²SCAN, from cells of slightly less and more volume with the shape and atoms relaxed, at 0 K", "program": "dft", "known_error": "In our tests of r²SCAN on nine mostly stiff crystals without moments, the gap's dE/d ln V was on average 1.0 eV from the measured one and its dE/dP 7 meV per GPa, though a soft crystal's error per GPa can be many times that."}, "notes": ["The remaining notes are on the crystal's structure and ground state.", "The gap in r²SCAN is typically 20 to 30% too narrow, by our tests."], "structure": {"cell": {"a": 16.286, "b": 5.134, "c": 11.315, "beta": 93.16}, "sites": [["Na", "8f", 0.0441, 0.232, 0.9656], ["Ca", "4c", 0.25, 0.25, 0], ["Ca", "8f", 0.1519, 0.2363, 0.7074], ["Si", "4e", 0, 0.2042, 0.25], ["Si", "8f", 0.1512, 0.312, 0.3964], ["O", "8f", 0.043, 0.0366, 0.1507], ["O", "8f", 0.0677, 0.4146, 0.314], ["O", "8f", 0.1413, 0.4392, 0.5261], ["O", "8f", 0.1554, -0.0004, 0.3909], ["O", "8f", 0.227, 0.4635, 0.3375]], "relaxed_in": "r²SCAN", "starting_structure": "a measured one from the Crystallography Open Database"}, "values": {"gap_slope_with_pressure_meV_per_GPa": 74.4, "gap_slope_with_log_volume_eV": -5.64, "least_direct_gap_slope_with_log_volume_eV": -5.22, "hydrostatic_bulk_modulus_GPa": 75.8}, "ground_state": {"method": "r²SCAN", "program": "dft", "energy_above_hull_meV_per_atom": 0, "band_gap_eV": 5.16, "magnetic_order": "none"}, "notes_on_the_results": {"notes": ["With 2% less and more volume (steps of 0.02 in ln V), and the shape and atoms relaxed, the pressure changes by +1.57 and −1.46 GPa, which is a bulk modulus of 75.8 GPa. Each 1% of volume changes a by 0.51%, b by 0.24% and c by 0.28%, and the angles too.", "The r²SCAN gap changes by +112 meV when squeezed and by −114 meV when stretched, so dE/d ln V is −5.64 eV and dE/dP is 74.4 meV per GPa.", "The least direct gap changes by +103 meV when squeezed and by −106 meV when stretched, so its dE/d ln V is −5.22 eV and its dE/dP is 68.9 meV per GPa."]}, "run_times": {"this_property": ["r²SCAN relaxation in a fixed cell, 7 runs (36 atoms, 96 k-points): from 15 s (2 steps) to 46 s (5 steps) on 16 vCPUs (AMD EPYC), summing to 4.0 min.", "r²SCAN single point with band energies, 3 runs (36 atoms, 24 k-points, bands at 20 k-points): 11 to 14 s each on 16 vCPUs (AMD EPYC), summing to 36 s.", "Together these used 74 vCPU-minutes."]}}